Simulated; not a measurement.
{"formula": "Bi4Cu3V2O14", "space_group": "P-1", "property": "Bader charges", "method": {"name": "r²SCAN, with Bader's analysis of the density", "program": "our DFT code", "known_error": "In our tests on over 100 crystals, our DFT code's and VASP's mean charges of an element differed by 0.01 e in the median, and by about 0.3 e at most, in perchlorates, where our DFT code's match a calculation with all the electrons."}, "notes": ["Sites are numbered by element in the order of the structure's list, and are given only where an element's atoms differ by 0.05 e or more.", "A Bader charge is not an oxidation state: in a salt it's usually smaller, and in an alloy it also counts how the atoms share the space.", "Our own script averages the atoms' charges, and gives any maximum of the density on a bond between two like atoms of a non-metal or metalloid to those atoms.", "The values leave out spin–orbit coupling.", "The remaining notes are on the crystal's structure and ground state.", "r²SCAN can choose the wrong magnetic order, or give one to a crystal that really has none."], "caution": "The crystal's structure or ground state is in some doubt; see the notes after the results.", "structure": {"cell": {"a": 5.308, "b": 7.96, "c": 8.069, "alpha": 74.56, "beta": 89.75, "gamma": 70.69}, "sites": [["Bi", "2i", 0.1117, 0.7946, 0.6988], ["Bi", "2i", 0.4337, 0.1544, 0.6388], ["Cu", "1a", 0, 0, 0], ["Cu", "2i", 0.3605, 0.2224, 0.0203], ["V", "2i", 0.2552, 0.5722, 0.2486], ["O", "2i", 0.0082, 0.343, 0.9035], ["O", "2i", 0.195, 0.6846, 0.4058], ["O", "2i", 0.2201, 0.0463, 0.1661], ["O", "2i", 0.2474, 0.9989, 0.5045], ["O", "2i", 0.2921, 0.9251, 0.8581], ["O", "2i", 0.3374, 0.3346, 0.3333], ["O", "2i", 0.4714, 0.3906, 0.8458]], "relaxed_in": "r²SCAN", "starting_structure": "a measured one from the Crystallography Open Database"}, "values": {"mean_charges_e": {"Bi": 2.0, "Cu": 1.19, "V": 2.23, "O": -1.14}, "charges_of_unlike_sites_e": {"O1": -1.08, "O2": -1.12, "O3": -1.17, "O4": -1.22, "O5": -1.17, "O6": -1.16, "O7": -1.09}, "mean_basin_volumes_Å3": {"Bi": 18.5, "Cu": 10.3, "V": 7.5, "O": 13.5}}, "ground_state": {"method": "r²SCAN", "program": "our DFT code", "energy_above_hull_meV_per_atom": 0, "magnetic_order": "antiferromagnetic"}, "notes_on_the_results": {"notes": ["The remaining notes are on the crystal's structure and ground state.", "Without a U, the gap in r²SCAN of a compound with moments on an open d shell can be several times too narrow."]}, "run_times": {"this_property": ["Our DFT code, r²SCAN single point with Bader charges (46 atoms, 64 k-points, spin-polarised): 89 s on 16 vCPUs (AMD EPYC)."]}}